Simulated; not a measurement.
{"formula": "Mg3HfRh4", "space_group": "R-3m", "property": "plasma frequency and Fermi velocity", "method": {"name": "r²SCAN", "program": "The DFT code and BoltzTraP2 26.3.1", "known_error": "In our tests on 28 metals, its plasma frequencies missed the measured ones by 13% in the median and were mostly too high, most of all in the magnets Fe and FeSn, at 1.7 and 2.6 times the measured."}, "notes": ["BoltzTraP2 interpolated the bands from 1248 irreducible k-points. The sums over the Fermi surface are at 300 K, without spin–orbit coupling. The plasma frequency is Drude's, unscreened. All electrons are taken to have one mean free path λ, which isn't calculated. Correlations that make electrons heavier are left out."], "structure": {"cell": {"a": 4.434, "c": 21.607}, "sites": [["Mg", "3a", 0, 0, 0], ["Mg", "6c", 0, 0, 0.2531], ["Hf", "3b", 0, 0, 0.5], ["Rh", "6c", 0, 0, 0.1255], ["Rh", "6c", 0, 0, 0.3764]], "relaxed_in": "r²SCAN", "starting_structure": "a calculated one from the Alexandria database"}, "values": {"plasma_frequency_eV": 5.32, "rms_fermi_velocity_1e5_m_per_s": 6.56, "resistivity_times_mean_free_path_1e-16_ohm_m2": 11.7, "lowest_plasma_frequency_eV": 5.03, "highest_plasma_frequency_eV": 5.45, "resistivity_times_mean_free_path_along_best_axis_1e-16_ohm_m2": 11.3, "resistivity_times_mean_free_path_along_worst_axis_1e-16_ohm_m2": 12.9}, "ground_state": {"method": "r²SCAN", "program": "dft", "energy_above_hull_meV_per_atom": 0, "magnetic_order": "none"}, "notes_on_the_results": {"notes": ["The plasma frequency is 5.45 eV in the ab plane and 5.03 along c, with a root mean square of 5.32. On their own k-mesh, these sums have 0.39 states per eV and atom at the Fermi level.", "The resistivity times λ is 11.3 × 10⁻¹⁶ Ω m² in the ab plane and 12.9 along c, with a harmonic mean of 11.7."]}, "run_times": {"this_property": ["r²SCAN single point with band energies, 2 runs (8 atoms, 392 k-points): 14 s (bands at 88 k-points) and 20 s (bands at 169 k-points) on 4 vCPUs (AMD EPYC).", "r²SCAN single point with band energies, 5 runs (8 atoms, 392 k-points): from 11 s (bands at 512 k-points) to 15 s (bands at 320 k-points) on 16 vCPUs (AMD EPYC), summing to 61 s.", "BoltzTraP2, band interpolation and Boltzmann transport, 4 runs (8 atoms, 3 bands): from 9 s (88 irreducible k-points) to 13 s (1,248 irreducible k-points) on 4 vCPUs (Intel Xeon), summing to 42 s.", "Together these used 21 vCPU-minutes."]}}